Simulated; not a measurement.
{"formula": "Nb3C2", "space_group": "P-3m1", "property": "plasma frequency and Fermi velocity", "method": {"name": "r²SCAN", "program": "The DFT code and BoltzTraP2 26.3.1", "known_error": "In our tests on 28 metals, its plasma frequencies missed the measured ones by 13% in the median and were mostly too high, most of all in the magnets Fe and FeSn, at 1.7 and 2.6 times the measured."}, "notes": ["BoltzTraP2 interpolated the bands from 1593 irreducible k-points. The sums over the Fermi surface are at 300 K, without spin–orbit coupling. The plasma frequency is Drude's, unscreened. All electrons are taken to have one mean free path λ, which isn't calculated. Correlations that make electrons heavier are left out."], "caution": "The crystal's structure or ground state is in some doubt; see the notes after the results.", "structure": {"cell": {"a": 3.147, "c": 30.295}, "sites": [["Nb", "2c", 0, 0, 0.1228], ["Nb", "2c", 0, 0, 0.2883], ["Nb", "2d", "1/3", "2/3", 0.042], ["Nb", "2d", "1/3", "2/3", 0.2059], ["Nb", "2d", "1/3", "2/3", 0.4584], ["Nb", "2d", "1/3", "2/3", 0.6239], ["C", "2c", 0, 0, 0.4193], ["C", "2d", "1/3", "2/3", 0.3322], ["C", "2d", "1/3", "2/3", 0.7549], ["C", "2d", "1/3", "2/3", 0.9169]], "relaxed_in": "r²SCAN", "starting_structure": "a guess, made by putting other elements into another crystal's structure, and relaxing or resizing it with learned potentials"}, "values": {"plasma_frequency_eV": 2.58, "rms_fermi_velocity_1e5_m_per_s": 3.09, "resistivity_times_mean_free_path_1e-16_ohm_m2": 25.0, "lowest_plasma_frequency_eV": 1.2, "highest_plasma_frequency_eV": 3.05, "resistivity_times_mean_free_path_along_best_axis_1e-16_ohm_m2": 18.6, "resistivity_times_mean_free_path_along_worst_axis_1e-16_ohm_m2": 81.4}, "ground_state": {"method": "r²SCAN", "program": "dft", "energy_above_hull_meV_per_atom": 37, "magnetic_order": "none"}, "notes_on_the_results": {"notes": ["The plasma frequency is 3.05 eV in the ab plane and 1.20 along c, with a root mean square of 2.58. On their own k-mesh, these sums have 0.35 states per eV and atom at the Fermi level.", "The resistivity times λ is 18.6 × 10⁻¹⁶ Ω m² in the ab plane and 81.4 along c, with a harmonic mean of 25.0.", "The remaining notes are on the crystal's structure and ground state.", "Another structure of this formula, one from Alexandria in space group Fddd, lies 16 meV per atom below the crystal."]}, "run_times": {"this_property": ["r²SCAN single point with band energies, 10 runs (20 atoms, 225 k-points): from 8 s (bands at 48 k-points) to 97 s (bands at 796 k-points) on 16 vCPUs, summing to 6.5 min.", "BoltzTraP2, band interpolation and Boltzmann transport, 5 runs (20 atoms): from 3 s (12 bands, 217 irreducible k-points) to 15 s (12 bands, 1,593 irreducible k-points) on 4 vCPUs (AMD EPYC), summing to 32 s.", "Together these used 1.8 vCPU-hours."]}}